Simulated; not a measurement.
{"title": "Diffusion of Y through Ti₅Si₃, by Ti vacancies", "series": ["Guests in Ti₅Si₃, on the Ti site", "Y in silicides, on a metal's site"], "method": "Plane-wave PAW DFT in our DFT code, in a neutral periodic cell of the ideal crystal, of fixed size, at 0 K, with no zero-point energy or spin–orbit coupling. The learned potential PET-OMat-S 1.0 proposed starting structures, and gives none of the values. r²SCAN relaxed them with quicker settings: a 2×2×2 k-mesh, a smearing of 0.2 eV, coarser grids, larger cores for a host's late metals, and plane waves that fade out around 390 eV. r²SCAN's energies are single points at those structures, on a 5×5×5 mesh (interpolated from a coarser one) with that cutoff at 390 eV and a search for lower electronic and magnetic states, and are extrapolated from a smearing of 0.1 eV to none. PBEsol, RPBE and optB86b-vdW gave single points on the coarse mesh, with spin only where r²SCAN has moments and with those structures stretched to each one's own lattice, and take r²SCAN's correction for the mesh.", "search": "The potential found 25 forms and tried 101 paths between them. r²SCAN then made 16 relaxations, screened the saddles that could matter by single points, and made 8 climbing-image elastic bands, from bent starts. No saddle's vibrations were calculated. The search allows one vacancy, within 5.7 Å of the guest, and at most one host atom on a wrong site, so it leaves out clusters of vacancies. This is diffusion through the perfect lattice, while in a real film grain boundaries are often much faster.", "definitions": "The migration barrier is the highest saddle of the lowest path found on which the guest can travel without end, over the defect's lowest form. The pair has to travel as a whole, so the vacancy must also get round the guest, or leave it and come back. A binding energy is positive where the two attract. The activation energies are the highest saddle over the lone guest on its site, with and without the cost of making the vacancy, and hold at low temperature while few guests are paired. But where a vacancy costs less than the binding energy, most guests on these sites are paired in equilibrium, so the one with equilibrium vacancies counts from the pair, and equals the migration barrier. Clusters aren't allowed for. A guest that prefers another sort of site has to pay that difference too. A removed host atom goes to a reservoir at either of two limits. Each is where the host meets that pure element (hexagonal close-packed Ti; diamond-cubic Si) or, if that comes first, where the other element's vacancies cost nothing. Each method has its own limits, which are named as in r²SCAN. These are outer bounds, which ignore antisites, the host's other compounds and any that the guest would form. A relaxation volume is by how much the defect would swell the crystal at a fixed shape (which the bulk modulus also assumes), and directions are on the conventional cell's three axes.", "known_errors": "Against measurements, the main method's activation energies with equilibrium vacancies, taken at a pure element's chemical potential or midway between the two and not at these records' narrower limits, were 51% off on average (2.25 eV, and at worst 101% too high, for Mo in MoSi₂) for 10 cases in TiC, ZrC, NbC, NiAl, MoSi₂, TiSi₂, CoSi₂ and TiN, and 9 were too high. That misses our mark for the values. The other functionals erred alike. The cell's size and the search's limits explain a part. The rest, which wasn't tested, is probably that real samples are off stoichiometry, and diffuse by clusters of defects or along boundaries. So diffusion in a real film may be many decades faster. The barrier wasn't checked apart from the other terms. In tests, a final mesh 1.6 times as dense moved 9 barriers by 0.01 eV on average (0.4% of their size, and 0.03 eV at most), and 21 vacancies' formation energies by 0.03 eV on average (1.4% of their size, and 0.13 eV at most). Cells of twice the size moved 14 barriers by 0.09 eV on average (3.0% of their size, and 0.39 eV at most), and 12 vacancies' formation energies by 0.07 eV on average (2.3% of their size, and 0.29 eV at most). VASP in our DFT code's place moved 7 barriers by 0.01 eV on average (0.3% of their size, and 0.02 eV at most), and 4 vacancies' formation energies by 0.01 eV on average (0.3% of their size, and 0.02 eV at most). The search can miss a lower path or form. Of 53 routes that a test searched again, twice as hard and with other potentials, 4 ended with a saddle or a resting form over 0.1 eV lower, and 2 with one that much higher, by up to 23% of the barrier. Binding energies are less sure in proportion. The denser mesh moved 7 of them by 0.03 eV on average (9% of their size, and 0.06 eV at most), and the larger cells moved 10 by 0.04 eV (10%, and 0.14 eV at most).", "doubts": ["Some of these results are doubtful; see the notes after them."], "host": {"name": "Ti₅Si₃", "structure": "Mn₅Si₃ type", "space_group": "P6_3/mcm (193)", "r²SCAN lattice constants, Å": [7.444, 7.444, 5.113], "r²SCAN bulk modulus, GPa": 148, "supercell": "144 sites, at least 12.89 Å from their images", "formation energy, eV per atom": {"r²SCAN": -0.81, "PBEsol": -0.84, "RPBE": -0.75, "optB86b-vdW": -0.78}, "r²SCAN chemical potentials, in eV from the pure elements'": {"Ti-rich": {"Ti": 0.0, "Si": -2.17}, "Si-rich": {"Ti": -1.3, "Si": 0.0}}}, "values": {"migration barrier, eV": {"r²SCAN": 2.91, "PBEsol": 2.79, "RPBE": 2.62, "optB86b-vdW": 2.75}, "vacancy's formation energy, eV": {"against pure Ti": {"r²SCAN": 2.87, "PBEsol": 3.0, "RPBE": 2.67, "optB86b-vdW": 2.82}, "Ti-rich": {"r²SCAN": 2.87, "PBEsol": 3.0, "RPBE": 2.67, "optB86b-vdW": 2.82}, "Si-rich": {"r²SCAN": 1.56, "PBEsol": 1.66, "RPBE": 1.47, "optB86b-vdW": 1.58}}, "activation energy with equilibrium vacancies, eV": {"Ti-rich": {"r²SCAN": 5.72, "PBEsol": 5.74, "RPBE": 5.25, "optB86b-vdW": 5.52}, "Si-rich": {"r²SCAN": 4.42, "PBEsol": 4.4, "RPBE": 4.05, "optB86b-vdW": 4.28}}, "binding energy of the lowest pair, eV": {"r²SCAN": 0.06, "PBEsol": 0.05, "RPBE": 0.04, "optB86b-vdW": 0.05}, "activation energy at a fixed concentration of vacancies, eV": {"r²SCAN": 2.85, "PBEsol": 2.74, "RPBE": 2.58, "optB86b-vdW": 2.7}, "the path's highest hop that moves the guest": {"in which": "the guest moves 2.82 Å", "its top over the lowest pair, eV": {"r²SCAN": 1.63, "PBEsol": 1.55, "RPBE": 1.57, "optB86b-vdW": 1.54}}, "directions": "That barrier is for travel along [0 0 1] or any equivalent. A vacancy that goes further than 5.7 Å from the guest wasn't tried, and might open more directions at that barrier.", "migration barrier in all three dimensions (an upper bound), eV": {"r²SCAN": 4.27, "PBEsol": 4.13, "RPBE": 3.92, "optB86b-vdW": 4.07}, "agreement": "r²SCAN, PBEsol, RPBE and optB86b-vdW put the migration barrier from 2.62 to 2.91 eV, a spread of 10% of r²SCAN's value."}, "rates": {"about": "Each is log₁₀ of a rate in s⁻¹, as ν exp(−E/kT) with that functional's energy. ν is 5.6 THz, the frequency in a sine-shaped well of the limiting hop's r²SCAN height, length and mass. That leaves out the entropy and the number of equivalent hops, which can add two or more decades, and an error of 0.1 eV is 0.75 decades at 400 °C.", "one pair's passages over the highest saddle": {"100 °C": {"r²SCAN": -26.6, "PBEsol": -25.0, "RPBE": -22.7, "optB86b-vdW": -24.4}, "400 °C": {"r²SCAN": -9.1, "PBEsol": -8.2, "RPBE": -6.9, "optB86b-vdW": -7.8}, "800 °C": {"r²SCAN": -0.9, "PBEsol": -0.4, "RPBE": 0.4, "optB86b-vdW": -0.2}}}, "the lowest form, in r²SCAN": {"form": "The guest is on a site of Ti, 0.21 Å from its centre. Empty site: Ti (4.7 Å from the guest).", "guest's nearest atoms' distances, Å": {"Si": [2.69, 2.72, 2.89, 2.93, 2.94], "Ti": [3.13, 3.15, 3.17, 3.18, 3.2, 3.21, 3.23, 3.23, 3.27, 3.28]}, "guest's moment, μB": 0.0, "relaxation volume, Å³": 6.0, "atoms around the guest (x y z from it, Å)": "Si 2.23 1.51 -0.01; Si -2.45 -1.16 0.12; Si 1.47 -2.49 -0.01; Si 0.66 -1.08 2.65; Si 0.65 -1.07 -2.66; Ti -2.77 1.45 0.00; Ti 0.17 3.15 -0.01; Ti -1.74 -0.16 2.65; Ti -1.78 -0.19 -2.63; Ti 1.09 1.47 2.62; Ti 1.09 1.47 -2.63; Ti -0.83 -2.84 -1.30; Ti -0.82 -2.85 1.29; Ti 2.93 -0.70 1.28; Ti 2.93 -0.70 -1.30"}, "the highest saddle, in r²SCAN": {"on a hop in which": "an atom of Ti moves 3.04 Å", "that atom's nearest atoms' distances, Å": {"Si": [2.37, 2.41, 2.42], "Ti": [2.62, 2.72]}, "guest's nearest atoms' distances, Å": {"Si": [2.7, 2.71, 2.87, 2.89, 2.99], "Ti": [3.1, 3.16, 3.16, 3.24, 3.24, 3.28, 3.28, 3.3, 3.35]}, "guest's moment, μB": -0.01, "relaxation volume, Å³": 14.3, "atoms around the guest (x y z from it, Å)": "Si -2.38 -1.23 0.26; Si 2.25 1.51 0.10; Si 0.89 -1.09 -2.50; Si 1.51 -2.47 0.08; Si 0.68 -1.06 2.71; Ti -2.73 1.46 0.15; Ti 1.11 1.50 -2.55; Ti 0.22 3.15 0.09; Ti -0.81 -2.89 -1.20; Ti -1.73 -0.16 2.74; Ti -0.75 -2.87 1.39; Ti 1.11 1.48 2.71; Ti 3.01 -0.68 -1.17; Ti 2.96 -0.69 1.39"}, "path": {"about": "Energies here are r²SCAN's with the quicker settings, over form A, which is the lowest with the final ones. These hops can be repeated without end, and each round advances the guest by 2.56 Å along [0 0 1] on average.", "forms": {"A": {"energy, eV": 0.0, "form": "The guest is on a site of Ti, 0.21 Å from its centre. Empty site: Ti (4.7 Å from the guest)."}, "B": {"energy, eV": 0.02, "form": "The guest is on a site of Ti, 0.16 Å from its centre. Empty site: Ti (3.2 Å from the guest)."}, "C": {"energy, eV": 0.02, "form": "The guest is on a site of Ti, 0.17 Å from its centre. Empty site: Ti (4.8 Å from the guest)."}, "D": {"energy, eV": 0.59, "form": "The guest is on a site of Ti, 0.26 Å from its centre. Empty site: Ti (3.0 Å from the guest)."}}, "hops": [{"from": "B", "to": "B", "in which": "an atom of Ti moves 2.33 Å", "top, eV": 1.65}, {"from": "B", "to": "C", "in which": "an atom of Ti moves 2.28 Å", "top, eV": 1.64}, {"from": "C", "to": "D", "in which": "an atom of Ti moves 3.04 Å", "top, eV": 2.87}, {"from": "D", "to": "D", "in which": "the guest moves 2.82 Å", "top, eV": 1.6}, {"from": "D", "to": "C", "in which": "an atom of Ti moves 3.04 Å", "top, eV": 2.87}, {"from": "C", "to": "B", "in which": "an atom of Ti moves 2.28 Å", "top, eV": 1.64}]}, "notes_on_the_results": {"doubts": ["A host atom's hop limits the path, and atoms can take wrong sites well under its top. Cycles with two host atoms on wrong sites weren't tried, so the barrier is an upper bound."]}, "run_times": ["r²SCAN relaxation of the perfect supercell, in our DFT code (144 atoms): 132 s on 16 vCPUs (AMD EPYC).", "r²SCAN single points at the full cutoff, on the fine mesh with a search for lower electronic states, and on the coarse mesh, in our DFT code, 9 runs (143 to 144 atoms): 1,320 to 6,155 s each on 32 vCPUs (AMD EPYC, Intel Xeon).", "single points in PBEsol, RPBE, optB86b-vdW, in our DFT code, 4 runs (143 to 144 atoms): 230 to 11,253 s each on 8 vCPUs (AMD EPYC, AMD EPYC 9755, Intel Xeon).", "relaxations of a reference crystal or molecule in each functional, in our DFT code, 8 runs (2 to 16 atoms): 5 to 34 s each on 8 vCPUs (AMD EPYC, Intel Xeon).", "a search for forms and paths with the learned potential PET-OMat-S 1.0, which only proposes structures (143 atoms): 1,046 s on 8 vCPUs (AMD EPYC).", "a stretch of the search for the lowest path, which is many r²SCAN relaxations and elastic bands, in our DFT code, 3 runs (143 atoms): 1,820 to 3,141 s each on 16 vCPUs (AMD EPYC, Intel Xeon).", "a search for single sites' forms with the learned potential PET-OMat-S 1.0, which only proposes structures, 2 runs (143 to 144 atoms): 74 to 348 s each on 4 vCPUs (AMD EPYC, Intel Xeon).", "r²SCAN relaxations of one site, in our DFT code, 2 runs (143 to 144 atoms): 285 to 1,267 s each on 8 vCPUs (AMD EPYC, Intel Xeon)."]}